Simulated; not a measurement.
{"formula": "U3O8", "space_group": "Ama2", "property": "effective masses", "method": {"name": "r²SCAN+U without spin–orbit coupling or phonons, as the bare bands' conductivity masses, averaged over each edge's carriers at 300 K", "program": "The DFT code and BoltzTraP2 26.3.1"}, "notes": ["A carrier's mass is the harmonic mean over directions.", "The distance to the next band is the least at one k-point, among the states within 0.1 eV of the edge.", "A density-of-states mass is that of one band with both spins which would hold as many carriers.", "The moments are held in their order, which a real crystal may have lost at 300 K. Another order, even of nearly the same energy, can halve or double a heavy mass.", "Values are capped at 50 mₑ. A heavier mass is only rough, and the interpolation's noise can make it far too light.", "These masses can depend strongly on the U, and with the same U two codes differed by a quarter in one of our tests. Real carriers in such a crystal may hop as small polarons, which are left out.", "In reality an actinide's 5f bands are much changed by spin–orbit coupling and by correlation, which are left out, so the figures for any edge that is made of them are only a rough guide.", "Coordinates of k are in the reciprocal axes of the conventional cell.", "The remaining notes are on the crystal's structure and ground state.", "The ground state's moments on uranium are the spins alone, without the orbital moments that spin–orbit coupling brings. The real moments on uranium, and their order, may be quite different, or they may vanish.", "In our tests on UO₂, CeO₂ and CeF₃, the gap in r²SCAN+U was about 1 to 3 eV too narrow (against the measured gaps in Chen and Kaltsoyannis, J. Phys. Chem. C 126, 11426, 2022; Lukens et al., Chemical Science, 2023; and Itoh et al., Journal of Luminescence, 2009).", "With spin–orbit coupling a gap in r²SCAN+U is usually too narrow, so it needn't be nearer the real one than the gap without.", "r²SCAN+U can choose the wrong magnetic order, or give one to a crystal that really has none.", "With a U, an order of the f orbitals can distort a crystal far more than it really does."], "caution": "Some of these results are doubtful; see the notes after them.", "values": {"electron_mass_mₑ": "over 50", "electron_masses_by_direction_mₑ": {"along c": "over 50", "along b": "over 50", "along a": "over 50"}, "electron_density_of_states_mass_mₑ": 31, "effective_density_of_conduction_states_at_300_K_per_cm3": 4.3e+21, "conduction_bottom_at": "zone-boundary point k = (0, 1, 0)", "distance_to_the_next_conduction_band_of_its_spin_eV": 0.0, "distance_to_the_conduction_bottom_of_the_other_spin_eV": 0.02, "hole_mass_mₑ": "over 50", "hole_masses_by_direction_mₑ": {"along c": "over 50", "along a": "over 50", "along b": "over 50"}, "hole_density_of_states_mass_mₑ": 22, "effective_density_of_valence_states_at_300_K_per_cm3": 2.6e+21, "valence_top_at": "Γ", "distance_to_the_next_valence_band_of_its_spin_eV": 0.0, "distance_to_the_valence_top_of_the_other_spin_eV": 0.2}, "structure": {"cell": {"a": 8.316, "b": 12.002, "c": 6.736}, "sites": [["U", "4b", 0.25, 0.0002, 0], ["U", "4b", 0.25, 0.1719, 0.4707], ["U", "4b", 0.25, 0.3251, 0.9667], ["O", "4a", 0, 0, 0.0057], ["O", "4b", 0.25, 0.0018, 0.3836], ["O", "4b", 0.25, 0.1304, 0.7692], ["O", "4b", 0.25, 0.1712, 0.1525], ["O", "4b", 0.25, 0.3307, 0.6389], ["O", "4b", 0.25, 0.3808, 0.2602], ["O", "8c", 0.016, 0.3219, 0.9625]], "relaxed_in": "r²SCAN+U (U = 1 eV on uranium)", "starting_structure": "a calculated one from the Materials Project"}, "ground_state": {"method": "r²SCAN+U", "program": "dft", "energy_above_hull_meV_per_atom": 0, "magnetic_order": "ferrimagnetic", "kind_of_order_is_decided_in_this_method": false}, "notes_on_the_results": {"notes": ["Electrons, whose edge lies at the zone-boundary point k = (0, 1, 0): 110 mₑ along c, 170 along b and 450 along a, with a harmonic mean of 180. Their density-of-states mass, that of one band with both spins which would hold as many carriers as all their valleys do, is 30.9 mₑ. At the edge's own wavevector, the next band of its spin lies 0.02 eV higher. Among the states within 0.1 eV of the edge, that vertical distance falls to zero. The other spin's edge lies about 0.02 eV higher.", "Holes, whose edge lies at Γ: 110 mₑ along c, 350 along a and 510 along b, with a harmonic mean of 220. Their density-of-states mass, that of one band with both spins which would hold as many carriers as all their valleys do, is 22.3 mₑ. At the edge's own wavevector, the next band of its spin lies 0.01 eV lower. Among the states within 0.1 eV of the edge, that vertical distance falls to zero. The other spin's edge lies about 0.20 eV lower.", "The gap of these bands, 1.44 eV, is well under HSE06's, 2.86, so their edges may be other states than the real ones, or have other shapes.", "The remaining notes are on the crystal's structure and ground state.", "The crystal's relaxation began in space group P-62m with 11 atoms in the primitive cell, and didn't keep that symmetry.", "Its opposed U moments are equal, as in an antiferromagnet, and it counts as ferrimagnetic only because no symmetry relates their sites.", "Against the structure on which the magnetic orders were first compared, the lowest one's relaxation strains the crystal by up to 1.7% and shifts atoms by up to 0.14 Å."], "on_the_method": {"known_error": "We have no test on magnets or on bands as narrow as its electrons' and holes', whose masses depend strongly on the functional and the U, and whose real carriers often hop as small polarons."}}, "run_times": {"this_property": ["r²SCAN+U single point with band energies, 4 runs (22 atoms, 144 k-points, spin-polarised): from 2.2 min (bands at 52 k-points) to 13 min (bands at 320 k-points) on 16 vCPUs, summing to 27 min.", "BoltzTraP2, band interpolation and Boltzmann transport (22 atoms, 20 bands, 52 irreducible k-points): 5 s on 4 vCPUs (AMD EPYC).", "Together these used 7.3 vCPU-hours."]}}